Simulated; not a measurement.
{"formula": "BaPdPt2Si2", "space_group": "P-3m1", "property": "Bader charges", "method": {"name": "r²SCAN, with Bader's analysis of the density", "program": "our DFT code", "known_error": "In our tests on over 100 crystals, our DFT code's and VASP's mean charges of an element differed by 0.01 e in the median, and by about 0.3 e at most, in perchlorates, where our DFT code's match a calculation with all the electrons."}, "notes": ["A Bader charge is not an oxidation state: in a salt it's usually smaller, and in an alloy it also counts how the atoms share the space.", "Our own script averages the atoms' charges, and gives any maximum of the density on a bond between two like atoms of a non-metal or metalloid to those atoms.", "Electrons between the atoms, as in an electride, count as an atom's unless the density has a maximum there.", "The values leave out spin–orbit coupling."], "values": {"mean_charges_e": {"Ba": 1.32, "Pd": -0.14, "Pt": -1.48, "Si": 0.89}, "mean_basin_volumes_Å3": {"Ba": 26.7, "Pd": 15.3, "Pt": 24.8, "Si": 13.3}}, "structure": {"cell": {"a": 4.211, "c": 7.69}, "sites": [["Ba", "1a", 0, 0, 0], ["Pd", "1b", 0, 0, 0.5], ["Pt", "2d", "1/3", "2/3", 0.3244], ["Si", "2d", "1/3", "2/3", 0.6606]], "relaxed_in": "r²SCAN", "starting_structure": "a calculated one from the Alexandria database"}, "ground_state": {"method": "r²SCAN", "program": "our DFT code", "energy_above_hull_meV_per_atom": 71, "magnetic_order": "none"}, "run_times": {"this_property": ["Our DFT code, r²SCAN single point with Bader charges (6 atoms, 972 k-points): 11 s on 4 vCPUs (AMD EPYC)."]}}